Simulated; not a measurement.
{"formula": "Mg3AuAl3Si2", "space_group": "P-62m", "property": "electric field gradients and quadrupole couplings", "method": {"name": "r²SCAN", "program": "dft", "known_error": "These runs use's own PAW data, which differ from the ground state's."}, "notes": ["The gradients are for atoms at rest. Vzz is the tensor's principal value of largest size. A coupling is the size of eQVzz/h, for the isotope's tabulated quadrupole moment Q (Stone, IAEA, INDC(NDS)-0833, 2021).", "Spin–orbit coupling is left out, which can move the gradients at and beside Au. In our tests it moved some heavy elements' by next to nothing, and Bi's in Bi₂Se₃ by over half."], "caution": "Some of these results are doubtful; see the notes after them.", "structure": {"cell": {"a": 6.676, "c": 4.085}, "sites": [["Mg", "3f", 0.411, 0, 0], ["Au", "1a", 0, 0, 0], ["Al", "3g", 0.7484, 0, 0.5], ["Si", "2d", "1/3", "2/3", 0.5]], "relaxed_in": "r²SCAN", "starting_structure": "a calculated one from the Alexandria database"}, "values": {"sites": {"Mg": {"Vzz_1e21_V_per_m2": -0.48, "asymmetry": 0.41, "isotope": "25Mg", "quadrupole_coupling_size_MHz": 2.32, "highest_NQR_line_MHz": 0.675}, "Au": {"Vzz_1e21_V_per_m2": -2.32, "asymmetry": 0.0, "Vzz_axis": "along c", "isotope": "197Au", "quadrupole_coupling_size_MHz": 30.7, "highest_NQR_line_MHz": 15.4}, "Al": {"Vzz_1e21_V_per_m2": 0.58, "asymmetry": 0.55, "isotope": "27Al", "quadrupole_coupling_size_MHz": 2.05, "highest_NQR_line_MHz": 0.585}, "Si": {"Vzz_1e21_V_per_m2": -0.73, "asymmetry": 0.0}}}, "ground_state": {"method": "r²SCAN", "program": "dft", "energy_above_hull_meV_per_atom": 7, "magnetic_order": "none"}, "notes_on_the_results": {"notes": ["At Au, a coarser mesh of k-points changes the gradient by 8%.", "By Löwdin's projections in the DFT code, Au's d orbitals hold 9.56 electrons, and dxy + dx²−y² − (dxz + dyz)/2 − dz² is +0.08, with z along the axis of Vzz. These counts move charge from anions to cations, so they compare only between sites with like neighbours, and to about 0.03 electron. A positive imbalance makes Vzz more positive, but uneven p orbitals, which aren't counted, often outweigh it.", "The gradient at Au is less sure than the known error says. Those of linear gold(I) were 11 to 38% too small, and those of square-planar gold(III) up to 1.9 mm/s off, most of all where the measured one is near zero.", "At Mg, Al and Si, a coarser mesh of k-points may change the gradient by up to a quarter, or by 0.04 × 10²¹ V/m² where it is small."]}, "run_times": {"this_property": ["r²SCAN single point with electric field gradients (9 atoms, 2,880 k-points): 1.9 min on 4 vCPUs (Intel Xeon).", "r²SCAN single point with electric field gradients on a coarser k-mesh as a check (9 atoms, 1,600 k-points): 54 s on 4 vCPUs (Intel Xeon).", "r²SCAN single point (9 atoms, 768 k-points): 19 s on 4 vCPUs (AMD EPYC).", "Together these used 12 vCPU-minutes."]}}